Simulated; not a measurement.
{"formula": "CuScW2O8", "space_group": "C2/c", "property": "electric field gradients and quadrupole couplings", "method": {"name": "r²SCAN", "program": "dft", "known_error": "In our tests on 74 crystals, 83 quadrupole couplings of various elements lay typically 10% from the measured ones, and within 25% four times in five, though small ones can be far off."}, "notes": ["The gradients are for atoms at rest. Vzz is the tensor's principal value of largest size. A coupling is the size of eQVzz/h, for the isotope's tabulated quadrupole moment Q (Stone, IAEA, INDC(NDS)-0833, 2021). A site's number counts its element's sites in the structure's order.", "Spin–orbit coupling is left out, which can move the gradients at and beside W. In our tests it moved some heavy elements' by next to nothing, and Bi's in Bi₂Se₃ by over half.", "We haven't compared a gradient at W with measurement, so the known error doesn't cover it.", "The remaining notes are on the crystal's structure and ground state.", "r²SCAN binds monovalent Cu in oxides too weakly against divalent Cu and the metal, by about 0.1 eV for each Cu atom in our test against measurement. So it makes Cu₂O unstable against CuO and Cu, though the real one is stable.", "r²SCAN puts Cu's and Ag's filled d levels too high, so such a compound's gap is typically 0.8 to 1.5 eV too narrow, and can close."], "values": {"sites": {"Cu": {"Vzz_1e21_V_per_m2": -0.91, "asymmetry": 0.34, "Vzz_axis": "at 76° to its shortest bond (to O)", "isotope": "63Cu", "quadrupole_coupling_size_MHz": 4.82, "highest_NQR_line_MHz": 2.46}, "Sc": {"Vzz_1e21_V_per_m2": 1.97, "asymmetry": 0.48, "isotope": "45Sc", "quadrupole_coupling_size_MHz": 10.5, "highest_NQR_line_MHz": 2.19}, "W": {"Vzz_1e21_V_per_m2": 18.7, "asymmetry": 0.37}, "O1": {"Vzz_1e21_V_per_m2": -1.92, "asymmetry": 0.79, "isotope": "17O", "quadrupole_coupling_size_MHz": 1.19, "highest_NQR_line_MHz": 0.325}, "O2": {"Vzz_1e21_V_per_m2": -1.86, "asymmetry": 0.74, "isotope": "17O", "quadrupole_coupling_size_MHz": 1.15, "highest_NQR_line_MHz": 0.319}, "O3": {"Vzz_1e21_V_per_m2": -3.39, "asymmetry": 0.53, "isotope": "17O", "quadrupole_coupling_size_MHz": 2.1, "highest_NQR_line_MHz": 0.599}, "O4": {"Vzz_1e21_V_per_m2": -3.85, "asymmetry": 0.53, "isotope": "17O", "quadrupole_coupling_size_MHz": 2.39, "highest_NQR_line_MHz": 0.682}}}, "structure": {"cell": {"a": 9.523, "b": 11.581, "c": 4.95, "beta": 91}, "sites": [["Cu", "4e", 0, 0.1609, 0.25], ["Sc", "4e", 0, 0.6629, 0.25], ["W", "8f", 0.2418, 0.0887, 0.7469], ["O", "8f", 0.1192, 0.1901, 0.6022], ["O", "8f", 0.127, 0.3196, 0.0966], ["O", "8f", 0.1436, 0.4439, 0.5654], ["O", "8f", 0.1417, 0.0501, 0.0588]], "relaxed_in": "r²SCAN", "starting_structure": "a calculated one from the Materials Project"}, "ground_state": {"method": "r²SCAN", "program": "dft", "energy_above_hull_meV_per_atom": 1, "magnetic_order": "none"}, "notes_on_the_results": {"notes": ["By Löwdin's projections, Cu's d orbitals hold 9.68 electrons, and dxy + dx²−y² − (dxz + dyz)/2 − dz² is −0.02, with z along the axis of Vzz. These counts move charge from anions to cations, so they compare only between sites with like neighbours, and to about 0.03 electron. A positive imbalance makes Vzz more positive, but uneven p orbitals, which aren't counted, often outweigh it."]}, "run_times": {"this_property": ["r²SCAN single point with electric field gradients (24 atoms, 144 k-points): 12 s on 16 vCPUs (AMD EPYC).", "r²SCAN single point (24 atoms, 144 k-points): 17 s on 16 vCPUs (AMD EPYC).", "Together these used 7.7 vCPU-minutes."]}}